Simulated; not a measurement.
{"formula": "Ca5Y3S8", "space_group": "R-3m", "property": "plasma frequency and Fermi velocity", "method": {"name": "r²SCAN", "program": "The DFT code and BoltzTraP2 26.3.1", "known_error": "In our tests on 28 metals, its plasma frequencies missed the measured ones by 13% in the median and were mostly too high, most of all in the magnets Fe and FeSn, at 1.7 and 2.6 times the measured."}, "notes": ["BoltzTraP2 interpolated the bands from 489 irreducible k-points. The sums over the Fermi surface are at 300 K, without spin–orbit coupling. The plasma frequency is Drude's, unscreened. All electrons are taken to have one mean free path λ, which isn't calculated. Correlations that make electrons heavier are left out."], "structure": {"cell": {"a": 7.918, "c": 19.541}, "sites": [["Ca", "3a", 0, 0, 0], ["Ca", "3b", 0, 0, 0.5], ["Ca", "9d", 0.5, 0, 0.5], ["Y", "9e", 0.5, 0, 0], ["S", "6c", 0, 0, 0.2516], ["S", "18h", 0.1652, 0.8348, 0.5848]], "relaxed_in": "r²SCAN", "starting_structure": "a calculated one from the Alexandria database"}, "values": {"plasma_frequency_eV": 4.07, "rms_fermi_velocity_1e5_m_per_s": 6.87, "resistivity_times_mean_free_path_1e-16_ohm_m2": 21.5, "lowest_plasma_frequency_eV": 3.69, "highest_plasma_frequency_eV": 4.24, "resistivity_times_mean_free_path_along_best_axis_1e-16_ohm_m2": 20.4, "resistivity_times_mean_free_path_along_worst_axis_1e-16_ohm_m2": 23.9}, "ground_state": {"method": "r²SCAN", "program": "dft", "energy_above_hull_meV_per_atom": 18, "magnetic_order": "none"}, "notes_on_the_results": {"notes": ["The plasma frequency is 4.24 eV in the ab plane and 3.69 along c, with a root mean square of 4.07. On their own k-mesh, these sums have 0.30 states per eV and atom at the Fermi level.", "The resistivity times λ is 20.4 × 10⁻¹⁶ Ω m² in the ab plane and 23.9 along c, with a harmonic mean of 21.5."]}, "run_times": {"this_property": ["r²SCAN single point with band energies, 7 runs (16 atoms, 5×5×5 k-mesh): from 9 s (bands at 32 k-points) to 34 s (bands at 320 k-points) on 16 vCPUs (AMD EPYC), summing to 2.2 min.", "BoltzTraP2, band interpolation and Boltzmann transport, 4 runs (16 atoms, 4 bands): from 3 s (489 irreducible k-points) to 5 s (80 irreducible k-points) on 4 vCPUs (AMD EPYC), summing to 16 s.", "Together these used 36 vCPU-minutes."]}}